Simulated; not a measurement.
{"material": "amorphous La₀.₆Hf₀.₄O₁.₇ on Si₃Ge", "family": "amorphous insulators on silicon, germanium and other cubic channels", "design": {"channel": "Si3Ge", "host": "La", "guest": "Hf", "share": 0.4, "nitrogen": 0}, "what": "one periodic stack of amorphous La₀.₆Hf₀.₄O₁.₇ and Si₃Ge(001), with two interfaces", "formula": "Hf16La24Ge24O84Si64", "method": "A stack is periodic, with two abrupt interfaces on Si₃Ge(001), and has no native oxide, interlayer, hydrogen or fixed charge. The insulator has just enough extra anions to take the electrons of the faces' cut bonds. The channel is an unstrained, ordered cell of eight atoms, and not a random alloy. The insulator was melted and quenched between the faces by the learned potential PET-MAD, with every mass set to 25 u, under restraints that keep the channel whole, its back bonds free of anions, the anions apart and the film unpolarised. Then r²SCAN relaxed it for up to about eight steps at one k-point, with the channel's inner planes held, and lined up the two sides by the potentials at their atoms. The insulator's edges are medians over 6 cells of the glass alone, which PET-MAD quenched and r²SCAN relaxed. They are from PBE0 with 1/ε∞ of exact exchange, in one snapshot of PET-MAD's zero-point and 300 K vibrations. The channel's edges are HSE06's at r²SCAN's lattice, with the valence edge raised as spin–orbit coupling raises r²SCAN's. The code is our DFT code, but for the channel's lattice and spin–orbit shift and the glass's ε∞, which are VASP's.", "check_against_measurements": {"summary": "This method failed its check, against internal photoemission from one group on 12 channels and photoemission from seven groups on silicon. Between channels, a change in the insulator's conduction edge over the channel's valence edge was 0.68 eV off (root mean square), where 0.5 was allowed and predicting no change gives 0.70. A change of insulator was 0.69 eV off for electrons, against 0.64, and 0.87 for holes, against 0.92. Without silica, both were about twice as far off as predicting no change. Against internal photoemission, the conduction edges of insulators other than silica lay 0.5 eV too low on silicon, on average, and 0.5 eV too high on germanium. Barriers for holes were 0.7 eV too high on average, and Al₂O₃'s and HfO₂'s on silicon 0.9 to 2.3 eV too high. Nine of the alloy channels weren't compared, SiGe among them. The channel's gap, which the barrier for electrons subtracts, is unchecked, as are the density, the permittivity and the bonds.", "properties": {}}, "caveats": ["The potential feels no long-range field, and it sets where the ions near the interface end up, and so the interface's dipole. Melting eight pairs again in r²SCAN moved their mean barriers by up to 0.7 eV, and the standard errors leave that out.", "A stack has a gap if r²SCAN gives it over 0.3 eV at its one k-point. The others are averaged in, and the mean is unsound if they are the majority.", "By our own rule, a cell is partly crystallised if its cations' strongest Bragg peak is over half a perfect crystal's. Glassy ones have 0.15 to 0.4 of it, and some lie between.", "The hybrid's gaps of these glasses can miss those of real films by about 2 eV either way. Silica's is 9.9 eV against a measured 8.9 (Afanas'ev and Stesmans, 2000)."], "against_photoemission": "This very pair wasn't compared. In the check's AlLaO₃ on Si, the insulator's conduction edge over the channel's valence edge is within 0.1 eV of one group's measured value, and the barrier for holes is 0.36 eV above what follows from that group's gap of the insulator. In the check's LaLuO₃ on Si, the insulator's conduction edge over the channel's valence edge is 0.12 eV below one group's measured value, and the barrier for holes is 0.21 eV above what follows from that group's gap of the insulator. In the check's LaScO₃ on Si, the insulator's conduction edge over the channel's valence edge is 0.18 eV below one group's measured value, and the barrier for holes is within 0.1 eV of what follows from that group's gap of the insulator. This design may miss by another amount.", "this_stack": {"electron_barrier_ev": 2.125, "hole_barrier_ev": 2.629, "r2scan_gap_at_one_k_point_ev": 1.121}, "mean_of_all_stacks": {"electron_barrier_ev": 2.049, "hole_barrier_ev": 2.704, "percent_with_a_gap": 90.0}, "partly_crystallised": false, "strongest_bragg_peak_of_the_cations": 0.305, "mean_atom_of_the_channel_faces": {"bonds_to_insulator_anions": 2.062, "bonds_to_insulator_cations": 0.0, "bonds_along_the_face": 0.0, "share_with_under_four_bonds": 0.0}, "largest_force_left_ev_angstrom": 0.065, "quench_ps": 13.8, "structure_from_learned_potential": {"lattice_angstrom": [[10.99, 0.0, 0.0], [0.0, 10.99, 0.0], [0.0, 0.0, 32.376]], "sites_fractional": [["Si", 0.9843, 0.9819, 0.4278], ["Si", 0.2627, 0.2644, 0.4228], ["Si", 0.018, 0.5296, 0.4268], ["Si", 0.2292, 0.7346, 0.4233], ["Si", 0.5175, 0.0255, 0.4296], ["Si", 0.727, 0.2288, 0.4313], ["Si", 0.4667, 0.4789, 0.4259], ["Si", 0.7702, 0.7878, 0.4245], ["Ge", 0.1141, 0.3744, 0.3847], ["Si", 0.3785, 0.1268, 0.3834], ["Ge", 0.1174, 0.8739, 0.3819], ["Si", 0.376, 0.6294, 0.3836], ["Ge", 0.6191, 0.37, 0.3854], ["Si", 0.8762, 0.1298, 0.3876], ["Ge", 0.6193, 0.8833, 0.384], ["Si", 0.8755, 0.6348, 0.3838], ["Si", 0.9951, 0.2481, 0.3411], ["Ge", 0.2512, 0.0005, 0.3404], ["Si", 0.9978, 0.7493, 0.3383], ["Ge", 0.2489, 0.5004, 0.3405], ["Si", 0.4992, 0.2485, 0.3393], ["Ge", 0.7532, 0.0058, 0.3407], ["Si", 0.5006, 0.7511, 0.3407], ["Ge", 0.7495, 0.5009, 0.3418], ["Si", 0.1236, 0.1264, 0.297], ["Si", 0.3764, 0.3736, 0.297], ["Si", 0.1236, 0.6264, 0.297], ["Si", 0.3764, 0.8736, 0.297], ["Si", 0.6236, 0.1264, 0.297], ["Si", 0.8764, 0.3736, 0.297], ["Si", 0.6236, 0.6264, 0.297], ["Si", 0.8764, 0.8736, 0.297], ["Si", 0.9986, 0.0014, 0.2555], ["Si", 0.2514, 0.2486, 0.2555], ["Si", 0.9986, 0.5014, 0.2555], ["Si", 0.2514, 0.7486, 0.2555], ["Si", 0.4986, 0.0014, 0.2555], ["Si", 0.7514, 0.2486, 0.2555], ["Si", 0.4986, 0.5014, 0.2555], ["Si", 0.7514, 0.7486, 0.2555], ["Ge", 0.1236, 0.3736, 0.2131], ["Si", 0.3764, 0.1264, 0.2131], ["Ge", 0.1236, 0.8736, 0.2131], ["Si", 0.3764, 0.6264, 0.2131], ["Ge", 0.6236, 0.3736, 0.2131], ["Si", 0.8764, 0.1264, 0.2131], ["Ge", 0.6236, 0.8736, 0.2131], ["Si", 0.8764, 0.6264, 0.2131], ["Si", 0.9986, 0.2486, 0.1697], ["Ge", 0.2514, 0.0014, 0.1697], ["Si", 0.9986, 0.7486, 0.1697], ["Ge", 0.2514, 0.5014, 0.1697], ["Si", 0.4986, 0.2486, 0.1697], ["Ge", 0.7514, 0.0014, 0.1697], ["Si", 0.4986, 0.7486, 0.1697], ["Ge", 0.7514, 0.5014, 0.1697], ["Si", 0.1236, 0.1264, 0.1273], ["Si", 0.3764, 0.3736, 0.1273], ["Si", 0.1236, 0.6264, 0.1273], ["Si", 0.3764, 0.8736, 0.1273], ["Si", 0.6236, 0.1264, 0.1273], ["Si", 0.8764, 0.3736, 0.1273], ["Si", 0.6236, 0.6264, 0.1273], ["Si", 0.8764, 0.8736, 0.1273], ["Si", 0.0069, 0.9928, 0.0855], ["Si", 0.2542, 0.2471, 0.0859], ["Si", 0.999, 0.5011, 0.0852], ["Si", 0.2546, 0.7469, 0.0837], ["Si", 0.5024, 0.999, 0.0854], ["Si", 0.7538, 0.2456, 0.0849], ["Si", 0.4985, 0.5028, 0.0867], ["Si", 0.7567, 0.7432, 0.0868], ["Ge", 0.1266, 0.3728, 0.0435], ["Si", 0.3846, 0.1278, 0.0437], ["Ge", 0.1236, 0.8613, 0.0392], ["Si", 0.392, 0.6332, 0.0409], ["Ge", 0.6201, 0.373, 0.0457], ["Si", 0.8878, 0.1207, 0.0438], ["Ge", 0.6259, 0.8639, 0.0446], ["Si", 0.891, 0.6368, 0.043], ["Si", 0.0324, 0.22, 0.0015], ["Ge", 0.2488, 0.0099, 0.001], ["Si", 0.9992, 0.7623, 0.9856], ["Ge", 0.2793, 0.4862, 0.0022], ["Si", 0.486, 0.2692, 0.0002], ["Ge", 0.7792, 0.9683, 0.0043], ["Si", 0.5374, 0.7301, 0.995], ["Ge", 0.7404, 0.5158, 0.0067], ["Hf", 0.6496, 0.9667, 0.8307], ["Hf", 0.7272, 0.6753, 0.8128], ["O", 0.3567, 0.7047, 0.6354], ["O", 0.7667, 0.837, 0.5735], ["O", 0.984, 0.269, 0.9574], ["O", 0.4036, 0.6429, 0.8192], ["O", 0.4833, 0.9078, 0.8645], ["O", 0.0391, 0.3765, 0.6487], ["O", 0.5034, 0.7988, 0.9527], ["O", 0.4863, 0.7799, 0.7105], ["La", 0.894, 0.8913, 0.9035], ["La", 0.5163, 0.0163, 0.9283], ["O", 0.4666, 0.4591, 0.7253], ["O", 0.925, 0.2969, 0.7943], ["O", 0.1331, 0.783, 0.7902], ["O", 0.839, 0.3453, 0.8801], ["O", 0.9866, 0.9504, 0.6315], ["O", 0.2363, 0.5288, 0.9512], ["O", 0.9616, 0.5151, 0.4727], ["La", 0.6416, 0.8811, 0.5218], ["O", 0.6095, 0.5931, 0.6745], ["Hf", 0.4092, 0.3063, 0.6841], ["O", 0.6889, 0.5935, 0.7585], ["O", 0.6543, 0.5864, 0.8628], ["O", 0.2311, 0.8151, 0.5497], ["O", 0.8781, 0.7626, 0.7923], ["La", 0.9795, 0.9655, 0.7909], ["O", 0.7752, 0.0242, 0.7887], ["O", 0.0636, 0.477, 0.8951], ["La", 0.682, 0.2978, 0.8293], ["La", 0.4743, 0.6932, 0.883], ["O", 0.7111, 0.7402, 0.4679], ["O", 0.1351, 0.621, 0.4369], ["O", 0.3502, 0.1377, 0.888], ["O", 0.8847, 0.1498, 0.6813], ["O", 0.9781, 0.6339, 0.9592], ["Hf", 0.6623, 0.448, 0.7176], ["O", 0.6846, 0.0986, 0.8766], ["O", 0.2955, 0.023, 0.8017], ["O", 0.3559, 0.4596, 0.6529], ["La", 0.2249, 0.9492, 0.883], ["O", 0.0265, 0.979, 0.8628], ["O", 0.0292, 0.6021, 0.7455], ["O", 0.8358, 0.4052, 0.7021], ["O", 0.1054, 0.24, 0.8686], ["La", 0.7024, 0.6239, 0.5985], ["O", 0.0576, 0.0109, 0.4692], ["O", 0.838, 0.1968, 0.5998], ["Hf", 0.1351, 0.7455, 0.7256], ["O", 0.2509, 0.3059, 0.7183], ["O", 0.2919, 0.6382, 0.7315], ["O", 0.2723, 0.2541, 0.7934], ["La", 0.6972, 0.7742, 0.7129], ["O", 0.2553, 0.7905, 0.4683], ["O", 0.8776, 0.8508, 0.9812], ["O", 0.4711, 0.338, 0.8341], ["O", 0.6458, 0.9718, 0.681], ["La", 0.3861, 0.818, 0.7795], ["Hf", 0.3924, 0.17, 0.8293], ["Hf", 0.001, 0.3645, 0.8441], ["O", 0.2374, 0.2133, 0.4687], ["O", 0.3756, 0.3582, 0.9831], ["Hf", 0.8721, 0.3168, 0.647], ["O", 0.6122, 0.8177, 0.791], ["O", 0.1062, 0.6909, 0.6649], ["O", 0.7601, 0.298, 0.474], ["La", 0.2516, 0.0011, 0.4954], ["O", 0.3568, 0.379, 0.4356], ["O", 0.0661, 0.1139, 0.746], ["La", 0.1708, 0.5158, 0.6215], ["O", 0.5285, 0.7329, 0.5559], ["O", 0.8188, 0.736, 0.6513], ["O", 0.7389, 0.018, 0.9536], ["O", 0.3113, 0.9823, 0.9518], ["O", 1.0, 0.8823, 0.7158], ["O", 0.7309, 0.516, 0.5368], ["La", 0.3414, 0.4628, 0.7871], ["Hf", 0.0175, 0.6446, 0.8079], ["O", 0.6338, 0.6232, 0.9819], ["La", 0.8354, 0.5516, 0.9031], ["Hf", 0.0334, 0.04, 0.6862], ["La", 0.7371, 0.523, 0.4708], ["O", 0.2287, 0.5103, 0.5476], ["O", 0.4286, 0.1301, 0.7218], ["Hf", 0.1256, 0.6462, 0.9154], ["O", 0.1462, 0.1351, 0.9846], ["O", 0.4655, 0.9752, 0.4733], ["Hf", 0.4598, 0.1382, 0.5804], ["O", 0.7398, 0.825, 0.8619], ["O", 0.4174, 0.1822, 0.6373], ["La", 0.3961, 0.9654, 0.6738], ["O", 0.0837, 0.8199, 0.9453], ["O", 0.5501, 0.1082, 0.804], ["O", 0.8721, 0.8875, 0.4404], ["O", 0.5609, 0.2124, 0.9618], ["La", 0.6561, 0.1329, 0.7313], ["O", 0.4224, 0.9521, 0.5982], ["O", 0.113, 0.4758, 0.8086], ["La", 0.7245, 0.3022, 0.5526], ["La", 0.3511, 0.3585, 0.5153], ["La", 0.0242, 0.3806, 0.7388], ["Hf", 0.425, 0.6128, 0.6872], ["La", 0.1907, 0.306, 0.9233], ["O", 0.26, 0.8913, 0.7255], ["La", 0.7688, 0.0071, 0.6197], ["O", 0.6283, 0.1203, 0.4432], ["O", 0.8705, 0.5422, 0.828], ["O", 0.5989, 0.2968, 0.6849], ["La", 0.1161, 0.6628, 0.5181], ["O", 0.7699, 0.4285, 0.6134], ["O", 0.6667, 0.3246, 0.7633], ["Hf", 0.3779, 0.7872, 0.5822], ["O", 0.6276, 0.0732, 0.5641], ["O", 0.5139, 0.5013, 0.4726], ["O", 0.3204, 0.1524, 0.5435], ["O", 0.2642, 0.7378, 0.8904], ["Hf", 0.9809, 0.7695, 0.6305], ["O", 0.0209, 0.6584, 0.5845], ["O", 0.2062, 0.0809, 0.6803], ["O", 0.0017, 0.7066, 0.8724], ["Hf", 0.2504, 0.1307, 0.7457], ["O", 0.772, 0.4341, 0.9605], ["O", 0.5112, 0.3042, 0.5577], ["La", 0.7778, 0.2316, 0.9372]]}, "structure_after_r2scan": {"lattice_angstrom": [[10.99, 0.0, 0.0], [0.0, 10.99, 0.0], [0.0, 0.0, 32.376]], "sites_fractional": [["Si", 0.9848, 0.9824, 0.4255], ["Si", 0.2644, 0.2653, 0.4213], ["Si", 0.0164, 0.5312, 0.4243], ["Si", 0.2291, 0.7348, 0.4203], ["Si", 0.5183, 0.0246, 0.4286], ["Si", 0.7257, 0.2306, 0.4292], ["Si", 0.4676, 0.4787, 0.4243], ["Si", 0.7711, 0.787, 0.4234], ["Ge", 0.1128, 0.3733, 0.3843], ["Si", 0.3795, 0.1269, 0.3828], ["Ge", 0.1179, 0.875, 0.3802], ["Si", 0.3775, 0.6296, 0.3826], ["Ge", 0.6188, 0.3711, 0.3842], ["Si", 0.8757, 0.1312, 0.387], ["Ge", 0.6188, 0.8816, 0.3836], ["Si", 0.8744, 0.6354, 0.3823], ["Si", 0.9949, 0.2477, 0.3403], ["Ge", 0.2524, 0.0017, 0.3395], ["Si", 0.9979, 0.7496, 0.3373], ["Ge", 0.2488, 0.5, 0.3402], ["Si", 0.4995, 0.2485, 0.3386], ["Ge", 0.753, 0.0056, 0.3405], ["Si", 0.5009, 0.7508, 0.3398], ["Ge", 0.7495, 0.5009, 0.3408], ["Si", 0.1236, 0.1264, 0.297], ["Si", 0.3764, 0.3736, 0.297], ["Si", 0.1236, 0.6264, 0.297], ["Si", 0.3764, 0.8736, 0.297], ["Si", 0.6236, 0.1264, 0.297], ["Si", 0.8764, 0.3736, 0.297], ["Si", 0.6236, 0.6264, 0.297], ["Si", 0.8764, 0.8736, 0.297], ["Si", 0.9986, 0.0014, 0.2555], ["Si", 0.2514, 0.2486, 0.2555], ["Si", 0.9986, 0.5014, 0.2555], ["Si", 0.2514, 0.7486, 0.2555], ["Si", 0.4986, 0.0014, 0.2555], ["Si", 0.7514, 0.2486, 0.2555], ["Si", 0.4986, 0.5014, 0.2555], ["Si", 0.7514, 0.7486, 0.2555], ["Ge", 0.1236, 0.3736, 0.2131], ["Si", 0.3764, 0.1264, 0.2131], ["Ge", 0.1236, 0.8736, 0.2131], ["Si", 0.3764, 0.6264, 0.2131], ["Ge", 0.6236, 0.3736, 0.2131], ["Si", 0.8764, 0.1264, 0.2131], ["Ge", 0.6236, 0.8736, 0.2131], ["Si", 0.8764, 0.6264, 0.2131], ["Si", 0.9986, 0.2486, 0.1697], ["Ge", 0.2514, 0.0014, 0.1697], ["Si", 0.9986, 0.7486, 0.1697], ["Ge", 0.2514, 0.5014, 0.1697], ["Si", 0.4986, 0.2486, 0.1697], ["Ge", 0.7514, 0.0014, 0.1697], ["Si", 0.4986, 0.7486, 0.1697], ["Ge", 0.7514, 0.5014, 0.1697], ["Si", 0.1236, 0.1264, 0.1273], ["Si", 0.3764, 0.3736, 0.1273], ["Si", 0.1236, 0.6264, 0.1273], ["Si", 0.3764, 0.8736, 0.1273], ["Si", 0.6236, 0.1264, 0.1273], ["Si", 0.8764, 0.3736, 0.1273], ["Si", 0.6236, 0.6264, 0.1273], ["Si", 0.8764, 0.8736, 0.1273], ["Si", 0.0048, 0.9931, 0.0857], ["Si", 0.2517, 0.2495, 0.0863], ["Si", 0.998, 0.5017, 0.085], ["Si", 0.2535, 0.7477, 0.0834], ["Si", 0.5009, 0.0001, 0.0855], ["Si", 0.7508, 0.2482, 0.0852], ["Si", 0.4971, 0.5035, 0.0864], ["Si", 0.7548, 0.7448, 0.0861], ["Ge", 0.1226, 0.3714, 0.0429], ["Si", 0.3821, 0.1311, 0.0445], ["Ge", 0.1202, 0.8617, 0.0393], ["Si", 0.3884, 0.6321, 0.0396], ["Ge", 0.6158, 0.3723, 0.0451], ["Si", 0.8822, 0.1216, 0.0447], ["Ge", 0.6212, 0.8652, 0.0438], ["Si", 0.8869, 0.634, 0.0419], ["Si", 0.0257, 0.2178, 0.0021], ["Ge", 0.2439, 0.0138, 0.0041], ["Si", 0.9876, 0.7635, 0.9871], ["Ge", 0.2733, 0.4835, 0.0017], ["Si", 0.4794, 0.2707, 0.9997], ["Ge", 0.7718, 0.9738, 0.0045], ["Si", 0.5349, 0.7299, 0.9937], ["Ge", 0.7355, 0.5146, 0.0063], ["Hf", 0.6273, 0.9673, 0.8299], ["Hf", 0.7106, 0.6766, 0.812], ["O", 0.3378, 0.7029, 0.6332], ["O", 0.792, 0.8385, 0.5752], ["O", 0.9728, 0.2643, 0.9582], ["O", 0.379, 0.6433, 0.8162], ["O", 0.4584, 0.9133, 0.8635], ["O", 0.0196, 0.3858, 0.6485], ["O", 0.4993, 0.7957, 0.9509], ["O", 0.4634, 0.7778, 0.71], ["La", 0.8737, 0.8815, 0.9038], ["La", 0.5061, 0.016, 0.928], ["O", 0.4469, 0.4625, 0.7245], ["O", 0.9095, 0.3059, 0.791], ["O", 0.1174, 0.7867, 0.7871], ["O", 0.817, 0.3472, 0.8782], ["O", 0.9687, 0.9502, 0.6322], ["O", 0.2168, 0.5249, 0.9521], ["O", 0.9629, 0.5188, 0.4708], ["La", 0.6526, 0.8783, 0.5243], ["O", 0.5892, 0.5911, 0.6736], ["Hf", 0.3919, 0.3089, 0.683], ["O", 0.6767, 0.5971, 0.757], ["O", 0.6333, 0.5779, 0.8596], ["O", 0.2321, 0.8188, 0.5462], ["O", 0.8604, 0.7716, 0.7948], ["La", 0.9644, 0.9727, 0.7921], ["O", 0.7553, 0.0262, 0.7894], ["O", 0.0427, 0.4781, 0.8945], ["La", 0.6486, 0.304, 0.8315], ["La", 0.4606, 0.6995, 0.879], ["O", 0.7155, 0.7418, 0.4677], ["O", 0.1355, 0.6205, 0.4331], ["O", 0.3186, 0.1329, 0.8879], ["O", 0.8637, 0.1468, 0.6794], ["O", 0.9529, 0.6442, 0.9562], ["Hf", 0.6429, 0.4497, 0.7181], ["O", 0.6603, 0.0984, 0.8768], ["O", 0.2747, 0.0263, 0.795], ["O", 0.3379, 0.4601, 0.6508], ["La", 0.2027, 0.9394, 0.8918], ["O", 0.0074, 0.9769, 0.8659], ["O", 0.9973, 0.6101, 0.7443], ["O", 0.8139, 0.4019, 0.7015], ["O", 0.0791, 0.2454, 0.8668], ["La", 0.6783, 0.6084, 0.6018], ["O", 0.0564, 0.0124, 0.4672], ["O", 0.8335, 0.1968, 0.5983], ["Hf", 0.1032, 0.7459, 0.7198], ["O", 0.2329, 0.3175, 0.7186], ["O", 0.2578, 0.6308, 0.7262], ["O", 0.2471, 0.2571, 0.7944], ["La", 0.6761, 0.7754, 0.7119], ["O", 0.2544, 0.7911, 0.4652], ["O", 0.8742, 0.862, 0.9824], ["O", 0.441, 0.3323, 0.8362], ["O", 0.6252, 0.975, 0.682], ["La", 0.3507, 0.8176, 0.7769], ["Hf", 0.3637, 0.1636, 0.8293], ["Hf", 0.9782, 0.372, 0.8417], ["O", 0.24, 0.2122, 0.4669], ["O", 0.3713, 0.3604, 0.9814], ["Hf", 0.8573, 0.3158, 0.6472], ["O", 0.5916, 0.8171, 0.7909], ["O", 0.0683, 0.7014, 0.6588], ["O", 0.759, 0.2977, 0.4725], ["La", 0.2495, 0.9984, 0.4942], ["O", 0.3555, 0.3816, 0.4339], ["O", 0.0454, 0.1198, 0.745], ["La", 0.1526, 0.5268, 0.6202], ["O", 0.5314, 0.7412, 0.5593], ["O", 0.7964, 0.7308, 0.6498], ["O", 0.7283, 0.0183, 0.9534], ["O", 0.3077, 0.9767, 0.9559], ["O", 0.9737, 0.8892, 0.7187], ["O", 0.7207, 0.511, 0.5379], ["La", 0.3185, 0.4608, 0.7858], ["Hf", 0.0022, 0.6537, 0.8073], ["O", 0.6369, 0.6276, 0.9809], ["La", 0.8149, 0.5527, 0.9024], ["Hf", 0.0154, 0.0396, 0.6869], ["La", 0.736, 0.5235, 0.4725], ["O", 0.2266, 0.5093, 0.5464], ["O", 0.4072, 0.1372, 0.7204], ["Hf", 0.1084, 0.6424, 0.916], ["O", 0.1376, 0.1315, 0.9845], ["O", 0.4682, 0.9744, 0.4725], ["Hf", 0.4507, 0.1354, 0.5804], ["O", 0.7109, 0.8213, 0.8636], ["O", 0.4025, 0.1859, 0.6358], ["La", 0.3771, 0.9693, 0.6736], ["O", 0.0782, 0.8178, 0.9468], ["O", 0.5257, 0.1077, 0.8036], ["O", 0.8738, 0.8868, 0.4378], ["O", 0.5526, 0.2118, 0.9612], ["La", 0.6347, 0.1355, 0.7331], ["O", 0.4098, 0.9526, 0.5993], ["O", 0.0948, 0.4838, 0.8071], ["La", 0.7176, 0.2954, 0.5511], ["La", 0.346, 0.356, 0.515], ["La", 0.0068, 0.3942, 0.7371], ["Hf", 0.4014, 0.613, 0.6865], ["La", 0.1706, 0.3045, 0.9211], ["O", 0.233, 0.8807, 0.718], ["La", 0.757, 0.0152, 0.623], ["O", 0.629, 0.1206, 0.4408], ["O", 0.8556, 0.5478, 0.8277], ["O", 0.5796, 0.2989, 0.6852], ["La", 0.1175, 0.6581, 0.5146], ["O", 0.745, 0.4172, 0.6139], ["O", 0.6415, 0.3297, 0.7647], ["Hf", 0.3712, 0.7887, 0.5816], ["O", 0.6208, 0.0668, 0.5648], ["O", 0.5143, 0.5024, 0.4709], ["O", 0.3153, 0.149, 0.5423], ["O", 0.2494, 0.7306, 0.8909], ["Hf", 0.9439, 0.775, 0.619], ["O", 0.0123, 0.6582, 0.5771], ["O", 0.1865, 0.0878, 0.68], ["O", 0.99, 0.7087, 0.8718], ["Hf", 0.2282, 0.1434, 0.7444], ["O", 0.763, 0.4313, 0.9599], ["O", 0.5056, 0.2991, 0.5566], ["La", 0.7682, 0.2295, 0.9359]]}, "definitions": "The barrier for holes is the channel's valence edge less the insulator's, and that for electrons is the insulator's conduction edge less the channel's. By our own rule, the glass's valence edge passes over one filled level for every 20 anions, which in oxides usually puts it 0.2 to 0.7 eV under the highest, and with nitrogen can put it further. Its conduction edge passes over up to as many empty levels that are spread over fewer than ten atoms.", "run_times": ["r²SCAN and HSE06 on the channel's crystal in our DFT code (8 atoms): 120 s on 16 vCPUs (Intel Xeon).", "melt, quench and vibrations of the glass with PET-MAD, 6 runs (100 atoms): 1,805 to 3,463 s each on 4 vCPUs (AMD EPYC).", "r²SCAN relaxation of the glass in our DFT code, 6 runs (100 atoms): 272 to 474 s each on 16 vCPUs (AMD EPYC, Intel Xeon).", "levels of the glass in our DFT code, once with HSE06 and twice with dielectric-dependent PBE0, 6 runs (100 atoms): 453 to 999 s each on 16 vCPUs (AMD EPYC, Intel Xeon).", "melt and quench of the insulator on the channel with PET-MAD, 10 runs (212 atoms): 571 to 1,368 s each on 16 vCPUs (AMD EPYC, Intel Xeon).", "r²SCAN relaxation of the stack in our DFT code, 10 runs (212 atoms): 209 to 742 s each on 16 vCPUs (AMD EPYC, Intel Xeon)."]}